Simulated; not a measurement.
{"formula": "Sr2CaAl2P4", "space_group": "C2/m", "property": "band gap under pressure", "method": {"name": "r²SCAN, from cells of slightly less and more volume with the shape and atoms relaxed, at 0 K", "program": "dft", "known_error": "In our tests of r²SCAN on nine mostly stiff crystals without moments, the gap's dE/d ln V was on average 1.0 eV from the measured one and its dE/dP 7 meV per GPa, though a soft crystal's error per GPa can be many times that."}, "structure": {"cell": {"a": 15.344, "b": 3.957, "c": 7.379, "beta": 110.17}, "sites": [["Sr", "4i", 0.1214, 0, 0.5407], ["Ca", "2a", 0, 0, 0], ["Al", "4i", 0.3286, 0, 0.0207], ["P", "4i", 0.2135, 0, 0.1871], ["P", "4i", 0.4729, 0, 0.2561]], "relaxed_in": "r²SCAN", "starting_structure": "a calculated one from the Alexandria database"}, "values": {"gap_slope_with_pressure_meV_per_GPa": -52.8, "gap_slope_with_log_volume_eV": 2.73, "least_direct_gap_slope_with_log_volume_eV": 2.6, "hydrostatic_bulk_modulus_GPa": 51.8}, "ground_state": {"method": "r²SCAN", "program": "dft", "energy_above_hull_meV_per_atom": 49, "band_gap_eV": 0.71, "magnetic_order": "none"}, "notes_on_the_results": {"notes": ["With 2% less and more volume (steps of 0.02 in ln V), and the shape and atoms relaxed, the pressure changes by +1.09 and −0.98 GPa, which is a bulk modulus of 51.8 GPa. Each 1% of volume changes a by 0.39%, b by 0.26% and c by 0.41%, and the angles too.", "The r²SCAN gap changes by −56 meV when squeezed and by +53 meV when stretched, so dE/d ln V is 2.73 eV and dE/dP is −52.8 meV per GPa.", "The least direct gap changes by −54 meV when squeezed and by +50 meV when stretched, so its dE/d ln V is 2.60 eV and its dE/dP is −50.2 meV per GPa.", "The remaining notes are on the crystal's structure and ground state.", "At its size, the gap in r²SCAN is typically 20 to 40% too narrow, by our tests, and can be under half the real one."]}, "run_times": {"this_property": ["r²SCAN relaxation in a fixed cell, 7 runs (9 atoms, 200 k-points): from 8 s (3 steps) to 17 s (5 steps) on 16 vCPUs (AMD EPYC), summing to 84 s.", "r²SCAN single point with band energies, 3 runs (9 atoms, 135 k-points): from 13 s to 14 s (both of those: bands at 51 k-points) on 4 vCPUs (AMD EPYC), summing to 40 s.", "Together these used 25 vCPU-minutes."]}}